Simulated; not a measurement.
{"formula": "TlErS2", "space_group": "R-3m", "property": "Seebeck coefficient against doping and temperature", "of": {"carriers": "holes"}, "method": {"name": "Boltzmann equation at a constant relaxation time, on HSE06's bands without spin–orbit coupling, as our own script fitted them to its levels and r²SCAN's", "program": "Our DFT code and BoltzTraP2 26.3.1", "known_error": "In our only tests with gaps over 1 eV in r²SCAN, on three oxides and TiCoSb, whose gaps reach 2.2 eV, it fell short of all 14 measured coefficients, typically by a third. Those tests were with spin–orbit coupling."}, "notes": ["BoltzTraP2 interpolated the bands from 232 k-points that symmetry leaves distinct, and misses further points near the edges by about 1 meV.", "Each mass is that of one parabolic band with as many holes and the same conductivity or Seebeck coefficient.", "The values without an axis are for grains of all orientations side by side.", "While one sign of carrier conducts, the coefficient depends on how the relaxation time changes with energy, and not on its length. The second set of values has scattering in proportion to the density of states, which in doped crystals missed measurements by more, nearly always falling short, and sometimes had the wrong sign.", "The highest power factor is sought among the dopings of 10¹⁷ to 10²¹ per cm³ that give the coefficient the carriers' own sign, and leave the Fermi level within 0.5 eV of the gap.", "Doping only moves the Fermi level in the static crystal's bands, which is crude at 10²¹ per cm³. Phonon drag and polarons are left out, and whether the crystal can be so doped or so heated isn't calculated.", "The remaining notes are on the crystal's structure and ground state.", "Er is calculated as trivalent, with its 4f electrons held in the core, so their moment and levels are left out. Its PAW file is pslibrary's, regenerated with an added f projector that was set by agreement with VASP.", "The gap in r²SCAN+rVV10 is typically 20 to 30% too narrow, by our tests.", "With spin–orbit coupling a gap in r²SCAN+rVV10 is usually too narrow, so it needn't be nearer the real one than the gap without.", "The ground state's values with spin–orbit coupling are our DFT code's without it, plus the changes that VASP finds in r²SCAN, since our DFT code can't add it with our PAW files that hold 4f electrons in the core."], "caution": "Some of these results are doubtful; see the notes after them.", "values": {"net_doping_per_cm3": [1e+18, 1e+19, 1e+20, 1e+21], "seebeck_coefficient_microvolt_per_K": {"300 K": [369, 182, 55, null], "600 K": [461, 267, 104, null], "900 K": [517, 321, 145, null]}, "seebeck_coefficient_with_scattering_by_density_of_states_microvolt_per_K": {"300 K": [319, 139, 29, null], "600 K": [407, 215, 62, null], "900 K": [459, 264, 93, null]}, "seebeck_coefficient_by_axis_microvolt_per_K": {"a": {"300 K": [371, 184, 58, null], "600 K": [466, 272, 110, null], "900 K": [525, 329, 154, null]}, "c": {"300 K": [368, 181, 53, null], "600 K": [458, 264, 100, null], "900 K": [512, 316, 139, null]}}, "conductivity_over_relaxation_time_1e18_per_ohm_m_s": {"300 K": [0.085, 0.83, 7.3, null], "600 K": [0.079, 0.78, 7.1, null], "900 K": [0.074, 0.73, 6.8, null]}, "conductivity_over_relaxation_time_by_axis_1e18_per_ohm_m_s": {"a": {"300 K": [0.048, 0.47, 4.4, null], "600 K": [0.046, 0.45, 4.3, null], "900 K": [0.044, 0.44, 4.2, null]}, "c": {"300 K": [0.16, 1.6, 13, null], "600 K": [0.15, 1.4, 13, null], "900 K": [0.13, 1.3, 12, null]}}, "fermi_level_below_the_valence_band_top_eV": {"300 K": [-0.05, 0.03, 0.19, null], "600 K": [-0.15, -0.02, 0.17, null], "900 K": [-0.27, -0.09, 0.15, null]}, "conductivity_mass_in_electron_masses": {"300 K": [0.33, 0.34, 0.38, null], "600 K": [0.36, 0.36, 0.4, null], "900 K": [0.38, 0.38, 0.41, null]}, "seebeck_mass_in_electron_masses": {"300 K": [0.38, 0.38, 0.4, null], "600 K": [0.39, 0.39, 0.41, null], "900 K": [0.4, 0.4, 0.42, null]}, "highest_power_factor_over_relaxation_time_1e10_W_per_m_K2_s": {"300 K": 2.9, "600 K": 8.0, "900 K": 14}, "doping_at_that_power_factor_per_cm3": {"300 K": 2e+19, "600 K": 6e+19, "900 K": 1e+20}, "seebeck_coefficient_at_that_power_factor_microvolt_per_K": {"300 K": 136, "600 K": 136, "900 K": 133}, "gap_of_these_bands_eV": 1.92}, "structure": {"cell": {"a": 3.945, "c": 22.391}, "sites": [["Tl", "3a", 0, 0, 0], ["Er", "3b", 0, 0, 0.5], ["S", "6c", 0, 0, 0.2326]], "relaxed_in": "r²SCAN+rVV10", "starting_structure": "a measured one from the Crystallography Open Database"}, "ground_state": {"method": "r²SCAN+rVV10", "program": "our DFT code", "energy_above_hull_meV_per_atom": 0, "magnetic_order_without_4f_moments": "none"}, "notes_on_the_results": {"notes": ["The bands are r²SCAN's, corrected by a fit to HSE06's own levels at 58 k-points. Near the edges the fit misses a point that is left out of it by about 1 meV, on average.", "The bands have a gap of 1.92 eV, against a gap of 1.64 eV in r²SCAN. The 4f electrons of Er are held in the core. That leaves out their moments, which would scatter the carriers, and their levels, which may lie in the gap and trap them.", "Within 0.3 eV of their top, the valence bands have maxima at the zone-boundary point k = (0, 0, 1.5) (one valley). Here k is in the reciprocal axes of the conventional cell. Valleys with a barrier of under 15 meV between them count as one.", "These bands leave out spin–orbit coupling, which our DFT code can't give with the PAW files that we made to hold 4f in the core. It would change the coefficient wherever it splits or moves a band's edge. In VASP's r²SCAN, the bands have a gap of 1.53 eV with it, and a gap of 1.65 eV without.", "A null Seebeck coefficient at one doping is where the Fermi level would lie over 0.5 eV beyond the gap, which wasn't calculated.", "The remaining notes are on the crystal's structure and ground state.", "The ground state's band edges weren't searched for again with spin–orbit coupling, so its gap with that may be too wide."]}, "run_times": {"this_property": ["Our DFT code, r²SCAN single point, 2 runs (4 atoms): 5 s (100 k-points) and 7 s (400 k-points) on 4 vCPUs (AMD EPYC).", "Our DFT code, r²SCAN single point with band energies, 10 runs (4 atoms, 100 k-points): from 4 s (bands at 10 k-points) to 10 s (bands at 125 k-points) on 4 vCPUs (AMD EPYC), summing to 63 s.", "Gaussian-process model of a hybrid's correction to the bands, 3 runs: 1 to 2 s each on 4 vCPUs (Intel Xeon), summing to 4 s.", "Our DFT code, HSE06 single point with band energies, 2 runs (4 atoms, 50 k-points, light settings): 47 s (bands at 20 k-points) and 68 s (bands at 28 k-points) on 16 vCPUs (AMD EPYC).", "BoltzTraP2, band interpolation and Boltzmann transport (4 atoms, 3 bands, 232 irreducible k-points): 12 s on 4 vCPUs (Intel Xeon).", "BoltzTraP2, band interpolation and search for valleys (4 atoms, 3 bands, 232 irreducible k-points): 10 s on 4 vCPUs (Intel Xeon).", "Together these used 37 vCPU-minutes."]}}